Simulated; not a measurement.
{"formula": "V2IrPt5", "space_group": "Amm2", "property": "magnetic ground state among collinear orders", "method": {"name": "r²SCAN", "program": "dft", "known_error": "On metals of V to Ni other than oxides and halides in our tests, it told rightly whether a magnet has a net moment or is an antiferromagnet in 82 of 96, made strong magnets' net moments 14% too large on average, and gave moments to 13 of 22 that have no magnetic order. Its competing phases and elements may have used any of our builds. Put on one zero, their energies agreed within 0.13 meV per atom in nine of ten, but about one magnetic run in fifty ended in another state."}, "notes": ["The moments are spins alone, and a site's is that within a sphere whose radius is about 0.4 of its atom's shortest bond.", "A label such as V1 counts that element's sites, in the structure's order.", "The values with spin–orbit coupling rest on a further run, with no atom moved and the spins started along c. All the others leave it out.", "The polarisation is averaged over about 0.1 eV.", "Moments that are too large can reverse the polarisation's sign, as they do in iron.", "In our tests r²SCAN made most magnetic metals' net moments too large, a few by over half. A weak moment can be several times too large, and even a large one may not be real."], "caution": "Some of these results are doubtful; see the notes after them.", "structure": {"cell": {"a": 4.464, "b": 5.464, "c": 9.553}, "sites": [["V", "2a", 0, 0, 0], ["V", "2b", 0.5, 0, 0.3405], ["Ir", "2a", 0, 0, 0.5014], ["Pt", "2b", 0.5, 0, 0.8407], ["Pt", "4d", 0, 0.2452, 0.2529], ["Pt", "4e", 0.5, 0.25, 0.0856]], "relaxed_in": "r²SCAN", "starting_structure": "a calculated one from the Open Quantum Materials Database"}, "values": {"magnetic_order": "ferrimagnetic", "kind_of_order_is_decided_in_this_method": false, "net_moment_μB_per_formula_unit": 0.74, "magnetisation_T": 0.074, "site_moments_μB": {"V1": [1.13, -1.25], "V2": 1.06, "Ir": [-0.02, -0.29], "Pt2": -0.03, "Pt3": -0.04}, "spin_polarisation_at_fermi_level_percent": 21, "with_spin_orbit": {"sizes_of_spin_moments_μB": {"V": {"from": 1.03, "to": 1.22}, "Ir": {"from": 0.02, "to": 0.27}}, "net_spin_moment_μB_per_formula_unit": 0.75}, "without_it_on_the_same_k_points": {"sizes_of_spin_moments_μB": {"V": {"from": 1.05, "to": 1.26}, "Ir": {"from": 0.03, "to": 0.3}}, "net_spin_moment_μB_per_formula_unit": 0.69}, "list_of_orders": [{"order": "the ground state's order (spins opposed in half of the V1–V2 pairs at 3.84 Å, half at 3.94 Å, all of the V1–V1 pairs at 4.46 Å and none of the V2–V2 pairs at 4.46 Å)", "energy_meV_per_magnetic_atom": -1.6}, {"order": "parallel spins", "energy_meV_per_magnetic_atom": 0}, {"order": "spins opposed in all of the V1–V2 pairs at 3.84 Å, all at 3.94 Å, none of the V1–V1 pairs at 4.46 Å and none of the V2–V2 pairs at 4.46 Å", "energy_meV_per_magnetic_atom": 1.4}]}, "ground_state": {"method": "r²SCAN", "program": "dft", "energy_above_hull_meV_per_atom": 59}, "notes_on_the_results": {"notes": ["By their coarse meshes of k-points, the list's energies can be several meV off.", "The magnetic order is undecided, since the lowest states are too close to rank with confidence. One of them has a net moment of 1.6 μB per formula unit, and the values are for another. Spins are opposed in half of the V1–V2 pairs at 3.84 Å and in half at 3.94 Å.", "This is the lowest state found from 13 collinear starts. The list's distances and energies, per V, are from rougher runs with fewer k-points, on the structure relaxed from parallel spins. With the two compared states relaxed and with the full k-points, this state lies 0.8 meV per V below parallel spins. The list leaves out further states, from +4.7 up."]}}